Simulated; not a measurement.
{"formula": "Ca6CuSb2", "space_group": "P-62m", "property": "electric field gradients and quadrupole couplings", "method": {"name": "r²SCAN+rVV10", "program": "dft", "known_error": "In our tests on 74 crystals, 83 quadrupole couplings of various elements lay typically 10% from the measured ones, and within 25% four times in five, though small ones can be far off."}, "notes": ["The gradients are for atoms at rest. Vzz is the tensor's principal value of largest size. A coupling is the size of eQVzz/h, for the isotope's tabulated quadrupole moment Q (Stone, IAEA, INDC(NDS)-0833, 2021). A site's number counts its element's sites in the structure's order.", "Spin–orbit coupling is left out, which can move the gradients at and beside Sb. In our tests it moved some heavy elements' by next to nothing, and Bi's in Bi₂Se₃ by over half."], "caution": "Some of these results are doubtful; see the notes after them.", "structure": {"cell": {"a": 8.281, "c": 4.541}, "sites": [["Ca", "3f", 0.4116, 0, 0], ["Ca", "3g", 0.7536, 0, 0.5], ["Cu", "1a", 0, 0, 0], ["Sb", "2d", "1/3", "2/3", 0.5]], "relaxed_in": "r²SCAN+rVV10", "starting_structure": "a calculated one from the Alexandria database"}, "values": {"sites": {"Ca1": {"Vzz_1e21_V_per_m2": -0.45, "asymmetry": 0.36, "isotope": "43Ca", "quadrupole_coupling_size_MHz": 0.443, "highest_NQR_line_MHz": 0.094}, "Ca2": {"Vzz_1e21_V_per_m2": 1.66, "asymmetry": 0.01, "isotope": "43Ca", "quadrupole_coupling_size_MHz": 1.63, "highest_NQR_line_MHz": 0.35}, "Cu": {"Vzz_1e21_V_per_m2": 4.33, "asymmetry": 0.0, "Vzz_axis": "along c", "isotope": "63Cu", "quadrupole_coupling_size_MHz": 23.0, "highest_NQR_line_MHz": 11.5}, "Sb": {"Vzz_1e21_V_per_m2": 0.01}}}, "ground_state": {"method": "r²SCAN+rVV10", "program": "dft", "energy_above_hull_meV_per_atom": 48, "magnetic_order": "none"}, "notes_on_the_results": {"notes": ["By Löwdin's projections, Cu's d orbitals hold 9.73 electrons, and dxy + dx²−y² − (dxz + dyz)/2 − dz² is +0.01, with z along the axis of Vzz. These counts move charge from anions to cations, so they compare only between sites with like neighbours, and to about 0.03 electron. A positive imbalance makes Vzz more positive, but uneven p orbitals, which aren't counted, often outweigh it.", "At Ca1, Ca2 and Sb, a coarser mesh of k-points may change the gradient by up to a quarter, or by 0.04 × 10²¹ V/m² where it is small.", "At Sb the asymmetry comes out as 0.00, and 121Sb's coupling and highest NQR line as 0.099 and 0.03 MHz. Only Vzz is given as a value, and it shows only that the gradient is near zero, since in a metal so small a one may be mostly the k-mesh's noise."]}, "run_times": {"this_property": ["r²SCAN+rVV10 single point with electric field gradients, 2 runs (9 atoms): 20 s (896 k-points) and 27 s (1,800 k-points) on 16 vCPUs (AMD EPYC).", "r²SCAN+rVV10 single point (9 atoms, 396 k-points): 52 s on 4 vCPUs (AMD EPYC).", "Together these used 16 vCPU-minutes."]}}